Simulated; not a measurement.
{"formula": "YC2", "space_group": "I4/mmm", "property": "dilute substitutional solute", "of": {"solute": "Cu"}, "method": {"name": "r²SCAN supercell, relaxed in a fixed cell and corrected for its strain", "program": "dft", "known_error": "In pure non-magnetic metals, plain r²SCAN missed 22 measured heats of solution by 0.13 eV on average and up to 0.5, 32 changes of volume by 0.6 Å³ and up to 3.8, with transition metals' the worst, and 18 bindings with a vacancy by 0.07 eV and up to 0.2, and all three heats at saturation were 0.3 to 0.7 eV too high; no compound was checked."}, "notes": ["One atom of Cu took the place of one of C or Y in a supercell of 48 atoms that repeats every 9.6 Å, and the atoms were relaxed in the fixed cell. Each of two unlike sites was calculated.", "Only the kinds of vacancy beside the solute were calculated, and the host's commonest may be another.", "The remaining notes are on the crystal's structure and ground state.", "A real form can lie above another if it is made at high pressure or temperature. DFT can also misrank two forms, as r²SCAN puts rutile above anatase, and hcp Co above bcc."], "caution": "Some of these results are doubtful; see the notes after them.", "structure": {"cell": {"a": 3.676, "c": 6.186}, "sites": [["Y", "2a", 0, 0, 0], ["C", "4e", 0, 0, 0.3955]], "relaxed_in": "r²SCAN", "starting_structure": "a measured one from the Crystallography Open Database"}, "values": {"replaces": "C", "heat_of_solution_from_its_element_eV": 1.9, "chemical_potential_of_the_replaced_atom_for_that_heat_from_its_element_eV": 0.0, "heat_of_solution_at_saturation_eV": 1.9, "change_of_volume_Å3_per_solute_atom": 4.7, "strongest_binding_with_a_neighbouring_vacancy_eV": 1.06, "that_vacancy_is_of": "C"}, "ground_state": {"method": "r²SCAN", "program": "dft", "energy_above_hull_meV_per_atom": 53, "magnetic_order": "none"}, "notes_on_the_results": {"notes": ["Its heat of solution on C is 1.90 eV, counted from fcc Cu (space group Fm-3m). By these energies the host lies above a mixture of other phases, and so can't grow in equilibrium. The conditions that those would set stand in for its growth, with a chemical potential, counted from the element at 0 K, of 0.00 eV for C. The heat would be 3.69 eV on Y. None of the compounds of Cu that were calculated would form first in that growth, so the heat at saturation is the same. The higher the heat at saturation, the less dissolves. The host lies 53 meV per atom above its competing phases of other formulas, and is taken as level with them for the chemical potentials, which is a convention: setting them by the host and some of those phases could move a heat by many times that much.", "With the Cu on C, relaxing moves the nearest atom, C, by 0.33 Å inwards. The Cu ends 1.17 Å off the site, and as nearest neighbours has 3 C at 1.89 to 2.05 Å. By the cell's stress and the host's bulk modulus, each atom of Cu would swell the crystal by 4.7 Å³, or 34% of a mean atom's volume. For the fixed cell's strain, 0.01 eV has been taken off its energy there. The Cu has next to no moment.", "On Y the Cu would change the volume by −1.7 Å³, ends 0.61 Å off the site, and has 4 C at 2.00 to 2.23 Å.", "Its binding energy with a vacancy of C at 1.29 Å is 1.06 eV, so they attract. There the Cu, which is on C, moves 0.11 Å towards the empty site. That is counted from the solute and the vacancy in cells of their own, with every cell corrected for its strain.", "A vacancy of C at 1.29 Å gains 1.06 eV beside the Cu, and alone takes only 0.47 eV in the growth for which the heat of solution is given. So by these energies the Cu would make its own vacancy, and dissolve more cheaply than the heat of solution says, which is for the lone atom.", "No site between the atoms was calculated. Each cell was relaxed again after the Cu, or a lone vacancy's neighbour, had been pushed 0.3 Å off its place, so that no symmetry could hold it. That lowered the cell's energy by 0.64 eV for the lone Cu on C and 0.19 eV for the lone Cu on Y, and the results above are for those forms. A lower form may still have been missed. Zero-point motion and the entropy of vibrations are left out.", "The remaining notes are on the crystal's structure and ground state.", "Another structure of this formula, one from OQMD in space group C2/m, lies 20 meV per atom below the crystal."]}, "run_times": {"this_property": ["Choice of a supercell: 2 s on 16 vCPUs (AMD EPYC).", "r²SCAN single point (3 atoms, 3,456 k-points): 6 s on 4 vCPUs (AMD EPYC).", "r²SCAN single point, 2 runs (3 atoms, 3,456 k-points): 8 to 9 s each on 4 vCPUs (AMD EPYC).", "r²SCAN single point, 11 runs: from 15 s (48 atoms, 3×3×3 k-mesh, spin-polarised) to 1.8 min (48 atoms, 6×6×6 k-mesh) on 16 vCPUs (AMD EPYC), summing to 8.1 min.", "r²SCAN relaxation in a fixed cell, 13 runs (3×3×3 k-mesh): from 12 s (47 atoms, 7 steps) to 53 s (48 atoms, 11 steps) on 16 vCPUs (AMD EPYC), summing to 5.7 min.", "r²SCAN relaxation in a fixed cell (47 atoms, 3×3×3 k-mesh, 7 steps): 21 s on 16 vCPUs (AMD EPYC).", "Together these used 3.8 vCPU-hours.", "Its runs, timed or not, include those on the perfect crystal, but not any shared ones behind its elements' energies and its competing phases."]}}